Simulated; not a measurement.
{"formula": "LiTlCdTe2", "space_group": "C2/m", "property": "spin–orbit splittings at the band edges", "method": {"name": "r²SCAN with spin–orbit coupling", "program": "dft", "known_error": "In our tests on 11 semiconductors with no atom heavier than tellurium, r²SCAN's split-off energies were typically 5% under the measured ones (in Carrier and Wei, arXiv:cond-mat/0403409), while its gaps are usually too narrow, and its spin splittings have had only one test against measurement (Sakano et al., arXiv:1205.3005)."}, "notes": ["The bands, and so the gap, were made self-consistent with spin–orbit coupling, with no atom moved.", "The crystal has an inversion, which with time reversal keeps every level twofold, so no band's spins are split.", "Coordinates of k are in the reciprocal axes of the conventional cell.", "The remaining notes are on the crystal's structure and ground state.", "The gap in r²SCAN+rVV10 is typically 20 to 30% too narrow, by our tests.", "With spin–orbit coupling a gap in r²SCAN+rVV10 is usually too narrow, so it needn't be nearer the real one than the gap without."], "caution": "Some of these results are doubtful; see the notes after them.", "structure": {"cell": {"a": 14.473, "b": 4.689, "c": 11.364, "beta": 127.36}, "sites": [["Li", "4i", 0.1362, 0, 0.4262], ["Tl", "4i", 0.3246, 0, 0.8663], ["Cd", "4i", 0.4485, 0, 0.3009], ["Te", "4i", 0.0801, 0, 0.858], ["Te", "4i", 0.3206, 0, 0.4149]], "relaxed_in": "r²SCAN+rVV10", "starting_structure": "a calculated one from the Alexandria database"}, "values": {"r²SCAN_gap_without_the_coupling_eV": 1.7, "r²SCAN_gap_with_the_coupling_eV": 1.47, "valence_top_at": "near k = (0.01, 0.11, 0)", "conduction_bottom_at": "near k = (0.83, 0, −0.04)", "valence_spin_splitting_meV": 0, "valence_spin_splitting_coefficient_α_eV_Å": 0, "conduction_spin_splitting_meV": 0, "conduction_spin_splitting_coefficient_α_eV_Å": 0}, "ground_state": {"method": "r²SCAN+rVV10", "program": "dft", "energy_above_hull_meV_per_atom": 26, "magnetic_order": "none"}, "notes_on_the_results": {"notes": ["Without the coupling, the valence edge at Γ has three levels within 735 meV. With it, the second pair of levels there lies 522 meV lower than the first, and the third 1.20 eV lower. The closest fit to one threefold level has a split-off energy of 797 meV. That doesn't count as a value, since levels so far apart may be unrelated, and fit by chance.", "Without the coupling, the conduction edge isn't a threefold level that lies clear of the other bands, so it gets no split-off energy."]}, "run_times": {"this_property": ["r²SCAN single point, 2 runs (10 atoms): 4 s (30 k-points) and 10 s (144 k-points) on 4 vCPUs (AMD EPYC).", "r²SCAN single point with band energies (10 atoms, 30 k-points, bands at 84 k-points): 6 s on 16 vCPUs (AMD EPYC).", "r²SCAN single point with band energies, 4 runs (10 atoms, 30 k-points): from 5 s (bands at 11 k-points) to 10 s (bands at 46 k-points) on 4 vCPUs (AMD EPYC), summing to 29 s.", "r²SCAN+SOC single point with band energies (10 atoms, 30 k-points, with a search for the band edges over many further k-points): 9 s on 16 vCPUs (AMD EPYC).", "Together these used 6.9 vCPU-minutes."]}}